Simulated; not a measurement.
{"formula": "Mn(NH3)2Cl2", "space_group": "C2/m", "property": "altermagnetism and spin splitting", "method": {"name": "r²SCAN+U+rVV10 (U = 1.7 eV on Mn)", "program": "dft", "known_error": "Its classing of a given order agreed with a second analysis for all 137 antiferromagnets in our tests, so it is as sure as the calculated order and structure."}, "notes": ["The remaining notes are on the crystal's structure and ground state.", "In our tests on oxides of divalent Mn or Ni, the gap in r²SCAN with a U was mostly too narrow, by up to 1.8 eV.", "r²SCAN+U+rVV10 can choose the wrong magnetic order, or give one to a crystal that really has none."], "values": {"is_altermagnet": false, "largest_spin_moment_within_a_sphere_μB": 4.25}, "structure": {"cell": {"a": 8.111, "b": 8.037, "c": 3.802, "beta": 90.69}, "sites": [["Mn", "2a", 0, 0, 0], ["N", "4i", 0.2697, 0, 0.0086], ["H", "4i", 0.3206, 0, 0.7656], ["H", "8j", 0.1822, 0.3986, 0.8651], ["Cl", "4h", 0, 0.2213, 0.5]], "relaxed_in": "r²SCAN+U+rVV10 (U = 1.7 eV on Mn)", "starting_structure": "a calculated one from the Materials Project"}, "ground_state": {"method": "r²SCAN+U+rVV10", "program": "dft", "energy_above_hull_meV_per_atom": 0, "magnetic_order": "antiferromagnetic"}, "notes_on_the_results": {"notes": ["In the calculated order, spins are opposed in all of the Mn–Mn pairs at 3.80 Å. The real crystal's pattern can be another.", "It isn't an altermagnet, since a translation takes one spin's atoms to the other's, which makes the two spins' bands the same at every k-point. None of the orders that were searched is one.", "The remaining notes are on the crystal's structure and ground state.", "The crystal's relaxation began in space group C2 with 11 atoms in the primitive cell, and ended within 0.03 Å of the higher symmetry of space group C2/m."]}}